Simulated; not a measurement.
{"formula": "Y6CmO12", "space_group": "R-3", "property": "band gap", "method": {"name": "HSE06, without phonons or spin–orbit coupling, but for the values that name the coupling", "program": "dft", "known_error": "We have no test on such magnets, and in our tests on four magnetic dioxides of actinides HSE06 missed the measured gap by 0.3 eV on average."}, "notes": ["The least direct gap is taken within one spin.", "HSE06's band edges were sought on its k-mesh, at points where the ground state's bands lie at or near their edges, and where its own levels pointed to a narrower gap. So a place that symmetry doesn't fix is usually taken from those bands, and is only rough.", "That is with the moments along c, and is only an estimate, since a magnet's band edges may be other states in the two methods.", "Coordinates of k are in the reciprocal axes of the conventional cell.", "The remaining notes are on the crystal's structure and ground state.", "Nearly all the compounds of Cm from which the hull is built are copies of like elements' compounds, so a missing competing phase is likelier than usual.", "A partly filled 5f shell has several states in r²SCAN, and a calculation can end in one that is up to 0.1 eV per atom above the lowest, with another gap and another ranking of the magnetic orders.", "The ground state's moments on curium are the spins alone, without the orbital moments that spin–orbit coupling brings. The real moments on curium, and their order, may be quite different, or they may vanish.", "r²SCAN puts the filled 5f levels of curium too high and the empty ones too low, so the real gap may be much wider than r²SCAN's, as it was by 1.5 to 2 eV in our tests of three dioxides.", "r²SCAN can choose the wrong magnetic order, or give one to a crystal that really has none."], "structure": {"cell": {"a": 9.899, "c": 9.391}, "sites": [["Y", "18f", 0.0398, 0.2525, 0.642], ["Cm", "3a", 0, 0, 0], ["O", "18f", 0.0313, 0.2221, 0.3993], ["O", "18f", 0.0425, 0.1995, 0.8883]], "relaxed_in": "r²SCAN", "starting_structure": "a guess, made by putting other elements into another crystal's structure, with its cell estimated from like compounds, by learned potentials and a fit to DFT's volumes"}, "values": {"band_gap_eV": 1.83, "gap_type": "indirect", "valence_top_at": "near k = (0.42, −0.34, 0.68)", "conduction_bottom_at": "zone-boundary point k = (0.5, 0.5, 0)", "least_direct_gap_eV": 1.88, "least_direct_gap_at": "near k = (0.58, 0.37, 0.08)", "band_gap_with_spin_orbit_eV": 1.9}, "ground_state": {"method": "r²SCAN", "program": "dft", "energy_above_hull_meV_per_atom": 14, "band_gap_eV": 0.97, "band_gap_with_spin_orbit_eV": 1.04, "magnetic_order": "ferromagnetic"}, "notes_on_the_results": {"notes": ["At their nearest, the two edges' k-points lie 0.24 Å⁻¹ apart.", "Both edges belong to the majority spin.", "The gap with spin–orbit coupling is HSE06's, plus the 0.07 eV that the coupling adds to the gap in r²SCAN on this structure."]}, "run_times": {"this_property": ["HSE06 single point with band energies (19 atoms, 54 k-points, bands at 4 k-points, spin-polarised): 4.8 min on 16 vCPUs (Intel Xeon).", "PBEsol+U single point, 2 runs (19 atoms, 3×3×3 k-mesh, spin-polarised): 14 to 17 s each on 4 vCPUs (Intel Xeon).", "PBEsol+U single point (19 atoms, 3×3×3 k-mesh, spin-polarised): 15 s on 16 vCPUs (Intel Xeon).", "PBEsol+U search for the lowest filling of the orbitals (19 atoms, 3×3×3 k-mesh, spin-polarised, light settings): 3.7 min on 4 vCPUs (Intel Xeon).", "HSE06 single point (19 atoms, 54 k-points, spin-polarised): 2.8 min on 16 vCPUs (Intel Xeon).", "Together these used 2.4 vCPU-hours."]}}